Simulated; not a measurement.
{"formula": "C12H6F4", "space_group": "P-1", "property": "refractive index and optical absorption", "method": {"name": "r²SCAN+rVV10 by independent particles, moved to HSE06's gap, without excitons, local fields, phonons or spin–orbit coupling", "program": "dft", "known_error": "In our tests on three crystals of molecules or rare-gas atoms the refractive index was 6 to 9% too high, partly because their relaxed cells are denser than the measured ones."}, "notes": ["Local fields, which are strong in a molecule or a molecular ion, would lower the index most along its bonds, and can halve the birefringence.", "The onsets rest on HSE06's gap, which is too narrow in such crystals, and leave out excitons, which lower a real edge and so take back much of that error, or reverse it. In our two tests, that gap lay 0.3 and 0.4 eV above the measured edge of absorption.", "Coordinates of k are in the reciprocal axes of the conventional cell.", "The remaining notes are on the crystal's structure and ground state.", "In a crystal of molecules, the gap in r²SCAN+rVV10 was typically 35 to 45% narrower than by G₀W₀ in our tests."], "structure": {"cell": {"a": 5.028, "b": 6.92, "c": 7.423, "alpha": 107.97, "beta": 99.44, "gamma": 107.31}, "sites": [["C", "2i", 0.0719, 0.3208, 0.1528], ["C", "2i", 0.2113, 0.8387, 0.9235], ["C", "2i", 0.3158, 0.457, 0.2205], ["C", "2i", 0.3486, 0.9448, 0.1264], ["C", "2i", 0.3728, 0.9009, 0.8001], ["C", "2i", 0.3907, 0.384, 0.6998], ["H", "2i", 0.2954, 0.3634, 0.818], ["H", "2i", 0.2534, 0.435, 0.6091], ["H", "2i", 0.3844, 0.2252, 0.6057], ["F", "2i", 0.2048, 0.9007, 0.2538], ["F", "2i", 0.2566, 0.8056, 0.6046]], "relaxed_in": "r²SCAN+rVV10", "starting_structure": "a measured one from the Crystallography Open Database"}, "values": {"refractive_index_at_long_wavelengths": 1.84, "electronic_permittivity": 3.5, "refractive_index_at_589_nm": 1.93, "refractive_index_at_589_nm_by_polarisation": {"at 21° from b": 1.49, "at 11° from c": 1.77, "at 43° from a": 2.54}, "birefringence_at_long_wavelengths": 0.846, "birefringence_at_589_nm": 1.047, "abbe_number": 10, "onset_of_direct_absorption_at_1_per_μm_eV": 3.57, "onset_above_band_gap_eV": 0.02, "onset_of_direct_absorption_at_10_per_μm_eV": 3.57, "direct_absorption_at_589_nm_per_μm": 0, "efficiency_of_an_ideal_solar_cell_0.5_μm_thick_by_direct_absorption_percent": 1.0}, "ground_state": {"method": "r²SCAN+rVV10", "program": "dft", "energy_above_hull_meV_per_atom": 440, "magnetic_order": "none"}, "notes_on_the_results": {"notes": ["Every transition is moved up by 0.68 eV, which makes the least direct gap 3.57 eV, as in HSE06. The band gap in HSE06 is 3.54 eV, and without phonons nothing is absorbed between the two.", "The transition across r²SCAN+rVV10's least direct gap, at the zone-boundary point k = (0.5, −0.5, 0), is allowed: its Kane energy 2|p|²/m is 2.98 eV, as a mean over polarisations.", "Some polarisation reaches 1 per μm at 3.57 eV, and at 4.20 eV all of them do, a spread of 0.63 eV. The first polarisation lies at 32° from a and the last at 40° from c, 58° apart.", "Up to 11 eV, the mean ε₂, smoothed by 0.1 eV, has 6 peaks, of which the lowest in energy and the most prominent are 6.1 at 3.8 eV, 7.3 at 4.2 eV, 2.4 at 6.0 eV and 5.3 at 7.7 eV.", "The mean indices, the absorption, its onsets and the efficiency are from n and k averaged over the three principal polarisations, whose permittivities are the eigenvalues of the complex tensor. The electronic permittivity is the mean of those eigenvalues in the static limit, and so needn't be the mean index squared.", "The remaining notes are on the crystal's structure and ground state.", "Its volume ends 7% smaller than in the measured structure from which it began. The calculation leaves out thermal and zero-point expansion."]}, "run_times": {"this_property": ["HSE06 single point with band energies (22 atoms, 48 k-points, bands at 5 k-points): 17 s on 16 vCPUs (AMD EPYC).", "r²SCAN+rVV10 single point with independent-particle optics (22 atoms, 80 k-points, 40-point k-mesh for the optics, 96 bands, k·p interpolation between the k-points): 18 s on 16 vCPUs (AMD EPYC).", "r²SCAN+rVV10 single point with independent-particle optics (22 atoms, 80 k-points, 1 k-point for the optics, 32 empty bands): 13 s on 16 vCPUs (AMD EPYC).", "Together these used 13 vCPU-minutes."]}}